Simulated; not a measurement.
{"formula": "TlBr", "space_group": "Pm-3m", "property": "relaxed structure and ground state", "method": {"name": "rVV10", "program": "VASP 6.6.1", "in_general": "The crystal is relaxed with density functional theory in VASP, a plane-wave PAW code, using rVV10, a nonlocal van der Waals functional, with spin. DFT starts from a learned potential's guess (PET-MAD or PET-OMat) where that lies near the starting structure, and from the starting structure too where the guess goes far. A few collinear magnetic orders are tried wherever a moment survives, and the relaxation keeps the starting symmetry unless such an order lowers it. All this is at 0 K, for perfectly ordered crystals, without zero-point energy, spin–orbit coupling or a Hubbard U. VASP gives the energies, forces and stresses, and our own optimiser moves the atoms and the cell, with the stress corrected for the finite cutoff.", "caveats": ["Spin–orbit coupling, which is left out, may narrow this gap. In our tests on 202 insulators with thallium, pooled over methods from PBE and r²SCAN to hybrids and G₀W₀, it took 0.15 eV off the gap in the median, and up to 1.0."]}, "structure": {"cell": {"a": 4.002}, "sites": [["Tl", "1a", 0, 0, 0], ["Br", "1b", 0.5, 0.5, 0.5]], "relaxed_in": "rVV10", "starting_structure": "a measured one from the Crystallography Open Database", "before_relaxation": {"space_group": "Pm-3m", "cell": {"a": 3.98}, "sites": [["Tl", "1a", 0, 0, 0], ["Br", "1b", 0.5, 0.5, 0.5]]}}, "values": {"volume_Å3_per_atom": 32.04, "density_g_per_cm3": 7.37, "formation_energy_eV_per_atom": -0.86, "band_gap_eV": 1.73, "least_direct_gap_eV": 1.73, "magnetic_order": "none"}, "measured": ["Measured at an unlisted temperature: a = 3.980 Å (Wyckoff, Crystal Structures, volume 1, 1963; COD 9008825). The relaxed volume is 1.7% larger."], "notes_on_the_results": {"notes": ["Relaxed TlBr: space group Pm-3m, 2 atoms in the primitive cell, 32.04 Å³ per atom, 7.37 g/cm³", "Neighbours: Tl has 8 Br at 3.47 Å [TlBr₈ cube]. Br has 8 Tl at 3.47 Å.", "Formation energy: −0.860 eV per atom, from hcp Tl (space group P6_3/mmc) and solid Br₂ (space group Cmce).", "Magnetism: no moments survive from a start with parallel spins.", "Band gap (rVV10): 1.73 eV, direct, at X. Spin–orbit coupling, which is left out, may narrow this gap. In our tests on 202 insulators with thallium, pooled over methods from PBE and r²SCAN to hybrids and G₀W₀, it took 0.15 eV off the gap in the median, and up to 1.0."]}, "run_times": {"this_calculation": ["VASP, rVV10 single point (2 atoms, 5×5×5 k-mesh, spin-polarised, light settings): 36 s on 16 vCPUs (AMD EPYC).", "The learned potential PET-OMat, finite-difference Hessian to precondition DFT's relaxation, 2 runs (2 atoms): 7 s each on 4 vCPUs (AMD EPYC).", "VASP, rVV10 relaxation, 2 runs (2 atoms): 24 s (500 k-points, 3 steps) and 38 s (5×5×5 k-mesh, 4 steps) on 16 vCPUs (AMD EPYC).", "VASP, rVV10 single point with band energies (2 atoms, 128 k-points, bands at 49 k-points): 23 s on 16 vCPUs (AMD EPYC).", "Together these used 33 vCPU-minutes."]}}